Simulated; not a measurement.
{"formula": "Tl2Cu2SnS4", "space_group": "Ibam", "property": "relaxed structure and ground state", "method": {"name": "LDA", "program": "dft", "in_general": "The crystal is relaxed with density functional theory in a plane-wave PAW code, using LDA, the local density approximation, with spin. DFT starts from a learned potential's guess (PET-MAD or PET-OMat) where that lies near the starting structure, and from the starting structure too where the guess goes far. A few collinear magnetic orders are tried wherever a moment survives, and the relaxation keeps the starting symmetry unless such an order lowers it. All this is at 0 K, for perfectly ordered crystals, without zero-point energy, spin–orbit coupling, a Hubbard U or long-range dispersion forces.", "caveats": ["Its PAW files were made for PBE, and in tests two programs' LDA formation energies typically differed by 0.01 eV per atom, and by 0.02 in oxides."]}, "structure": {"cell": {"a": 5.119, "b": 11.168, "c": 13.225}, "sites": [["Tl", "8j", 0.2412, 0.3784, 0], ["Cu", "8g", 0, 0.2697, 0.25], ["Sn", "4a", 0, 0, 0.25], ["S", "16k", 0.2405, 0.1325, 0.1405]], "relaxed_in": "LDA", "starting_structure": "a measured one from the Crystallography Open Database", "before_relaxation": {"space_group": "Ibam", "cell": {"a": 5.379, "b": 11.268, "c": 13.413}, "sites": [["Tl", "8j", 0.2345, 0.3784, 0], ["Cu", "8g", 0, 0.2809, 0.25], ["Sn", "4a", 0, 0, 0.25], ["S", "16k", 0.2309, 0.1283, 0.1415]]}}, "values": {"volume_Å3_per_atom": 21.0, "density_g_per_cm3": 6.88, "formation_energy_eV_per_atom": -0.311, "band_gap_eV": 0.0, "magnetic_order": "none"}, "measured": ["Measured at 175 K: a = 5.379 Å, b = 11.268 Å and c = 13.413 Å (McGuire et al., Chemistry of Materials, 2005; COD 4000522). The relaxed volume is 7.0% smaller. In the measured cell, the relaxed fractional coordinates put every atom within 0.13 Å of its measured place."], "notes_on_the_results": {"notes": ["Relaxed Tl₂Cu₂SnS₄: space group Ibam, 18 atoms in the primitive cell, 21.00 Å³ per atom, 6.88 g/cm³", "Neighbours: Tl has 8 S at 3.16 to 3.39 Å, 4 Tl (1 at 3.67, 1 at 3.79 and 2 at 3.84 Å), 2 Cu at 3.73 Å and 2 Sn at 3.81 Å [TlS₈ cube]. Cu has 4 S (2 at 2.25 and 2 at 2.44 Å) and 2 Cu at 2.60 Å [CuS₄ tetrahedron, angles 102 to 122°]. Sn has 4 S at 2.41 Å [SnS₄ tetrahedron, angles 104 to 119°]. S has 2 Cu at 2.25 and 2.44 Å, 1 Sn at 2.41 Å and 4 Tl at 3.16 to 3.39 Å. The shortest Cu–Sn distance is 3.01 Å.", "Formation energy: −0.311 eV per atom, from hcp Tl (space group P6_3/mmc), fcc Cu (space group Fm-3m), white Sn (space group I4_1/amd; LDA puts this form 18 meV per atom lower than grey Sn) and orthorhombic S₈ (space group Fddd).", "Magnetism: no moments. No lower state came from starting with parallel spins.", "Band gap (LDA): none, as the valence and conduction bands overlap, by at least 0.26 eV. The density of states at the Fermi level, averaged over about 0.1 eV, is 0.05 per eV per atom."]}, "run_times": {"this_calculation": ["LDA single point, 4 runs (18 atoms): from 18 s (96 k-points, light settings) to 32 s (96 k-points, spin-polarised, light settings) on 4 vCPUs (Intel Xeon), summing to 1.7 min.", "LDA relaxation, 3 runs (18 atoms): from 11 s (288 k-points, 2 steps) to 16 s (72 k-points, 8 steps) on 16 vCPUs, summing to 39 s.", "LDA single point with band energies, 2 runs (18 atoms, 135 k-points): 13 s (bands at 114 k-points) and 24 s (bands at 354 k-points) on 16 vCPUs (AMD EPYC).", "LDA single point with band energies, 2 runs (18 atoms, 135 k-points): 29 s (bands at 19 k-points) and 31 s (bands at 15 k-points) on 4 vCPUs (Intel Xeon).", "Together these used 31 vCPU-minutes."]}}